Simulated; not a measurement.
{"series": "Core levels after adsorption of H2O on hydroxylated HfO₂", "what_changes": "its form and face", "about": "These values are gathered from the members' own records, and the series may have further members that aren't given here. A pair of members is compared in the methods that have both. The methods disagree on it if two put it in opposite orders, each by more than any stated margin, and it's otherwise too close to tell if one is within that margin. Signs are counted likewise. A percentage is null where the mean size is within the margin. Agreement between methods doesn't show that they're right.", "quantities": [{"quantity": "O 1s binding energy from the clean face's vacuum level, in eV", "methods_and_checks": ["Plane-wave PAW DFT in VASP 6.6.1, as the difference of total energies with and without a core hole, corrected on a surface for the hole's periodic images. Each functional takes the same structure, which r²SCAN+rVV10 in our DFT code relaxed, mostly from a learned potential's proposal. Each element's binding energies are tied to one measured line, so the functionals' agreement on their size shows little, and it's their changes between members that test them. The runs have a frozen core, and on our test molecules r²SCAN's 2p shifts of Al, Si, P and S were on average 6 to 7% larger than all-electron PySCF's, by up to 0.6 eV, and some metals' were off by as large a share or more. A small shift whose initial- and final-state parts nearly cancel can be off by a larger one. A member with unlike atoms of an element gives the sort that its note names. Unless the quantity names an element, that atom can be of another element from one member to the next, as the one that binds comes first. Outside metals each face has its own zero, its vacuum level, so a change of binding energy between faces includes that of their potentials, and spectra wouldn't show it as it stands. Members can differ in their site and coverage, and their own records have the known errors."], "members": [{"member": "hydroxylated monoclinic HfO₂(-111), with 2.3 terminal OH and 2.3 bridging OH per nm²", "note": "1s of O in H2O, bonded to 2 H, and to Hf of the surface; its sort is unchecked against measurements", "r²SCAN": 538.45, "HSE06": 538.47, "PBEsol": 538.35}, {"member": "hydroxylated monoclinic HfO₂(001), with 7.6 bridging OH per nm²", "note": "1s of O in H2O, bonded to 2 H, and to Hf of the surface; its sort is unchecked against measurements", "r²SCAN": 538.94, "HSE06": 538.97, "PBEsol": 538.79}, {"member": "amorphous HfO₂ with 6.7 OH per nm²", "note": "1s of O in H2O, bonded to 2 H, and to Hf of the surface; its sort is unchecked against measurements", "r²SCAN": 537.86, "HSE06": 537.89, "PBEsol": 537.76}], "agreement": {"margin": 0.1, "all methods": {"on_each_member's_sign": {"agree": 3, "disagree": 0}, "on_each_pair's_order": {"agree": 3, "disagree": 0}}, "HSE06 against r²SCAN": {"on_each_member's_sign": {"agree": 3, "disagree": 0}, "on_each_pair's_order": {"agree": 3, "disagree": 0}, "mean_difference": 0.0267, "mean_absolute_difference_as_percent_of_the_mean_size": 0.0, "mean_absolute_difference_in_changes_between_members_as_percent_of_their_mean_size": 0.9}, "PBEsol against r²SCAN": {"on_each_member's_sign": {"agree": 3, "disagree": 0}, "on_each_pair's_order": {"agree": 3, "disagree": 0}, "mean_difference": -0.117, "mean_absolute_difference_as_percent_of_the_mean_size": 0.0, "mean_absolute_difference_in_changes_between_members_as_percent_of_their_mean_size": 4.6}}}, {"quantity": "shift from free H2O's O bonded to 2 H, in eV", "methods_and_checks": ["Plane-wave PAW DFT in VASP 6.6.1, as the difference of total energies with and without a core hole, corrected on a surface for the hole's periodic images. Each functional takes the same structure, which r²SCAN+rVV10 in our DFT code relaxed, mostly from a learned potential's proposal. Each element's binding energies are tied to one measured line, so the functionals' agreement on their size shows little, and it's their changes between members that test them. The runs have a frozen core, and on our test molecules r²SCAN's 2p shifts of Al, Si, P and S were on average 6 to 7% larger than all-electron PySCF's, by up to 0.6 eV, and some metals' were off by as large a share or more. A small shift whose initial- and final-state parts nearly cancel can be off by a larger one. A member with unlike atoms of an element gives the sort that its note names. Unless the quantity names an element, that atom can be of another element from one member to the next, as the one that binds comes first. Outside metals each face has its own zero, its vacuum level, so a change of binding energy between faces includes that of their potentials, and spectra wouldn't show it as it stands. Members can differ in their site and coverage, and their own records have the known errors."], "members": [{"member": "hydroxylated monoclinic HfO₂(-111), with 2.3 terminal OH and 2.3 bridging OH per nm²", "note": "1s of O in H2O, bonded to 2 H, and to Hf of the surface; counted from free H2O's O bonded to 2 H; its sort is unchecked against measurements", "r²SCAN": -1.45, "HSE06": -1.43, "PBEsol": -1.55}, {"member": "hydroxylated monoclinic HfO₂(001), with 7.6 bridging OH per nm²", "note": "1s of O in H2O, bonded to 2 H, and to Hf of the surface; counted from free H2O's O bonded to 2 H; its sort is unchecked against measurements", "r²SCAN": -0.96, "HSE06": -0.93, "PBEsol": -1.11}, {"member": "amorphous HfO₂ with 6.7 OH per nm²", "note": "1s of O in H2O, bonded to 2 H, and to Hf of the surface; counted from free H2O's O bonded to 2 H; its sort is unchecked against measurements", "r²SCAN": -2.04, "HSE06": -2.01, "PBEsol": -2.14}], "agreement": {"margin": 0.1, "all methods": {"on_each_member's_sign": {"agree": 3, "disagree": 0}, "on_each_pair's_order": {"agree": 3, "disagree": 0}}, "HSE06 against r²SCAN": {"on_each_member's_sign": {"agree": 3, "disagree": 0}, "on_each_pair's_order": {"agree": 3, "disagree": 0}, "mean_difference": 0.0267, "mean_absolute_difference_as_percent_of_the_mean_size": 1.8, "mean_absolute_difference_in_changes_between_members_as_percent_of_their_mean_size": 0.9}, "PBEsol against r²SCAN": {"on_each_member's_sign": {"agree": 3, "disagree": 0}, "on_each_pair's_order": {"agree": 3, "disagree": 0}, "mean_difference": -0.117, "mean_absolute_difference_as_percent_of_the_mean_size": 7.9, "mean_absolute_difference_in_changes_between_members_as_percent_of_their_mean_size": 4.6}}}, {"quantity": "shift from the substrate's own line, of a surface atom that the species has changed, in eV", "methods_and_checks": ["Plane-wave PAW DFT in VASP 6.6.1, as the difference of total energies with and without a core hole, corrected on a surface for the hole's periodic images. Each functional takes the same structure, which r²SCAN+rVV10 in our DFT code relaxed, mostly from a learned potential's proposal. Each element's binding energies are tied to one measured line, so the functionals' agreement on their size shows little, and it's their changes between members that test them. The runs have a frozen core, and on our test molecules r²SCAN's 2p shifts of Al, Si, P and S were on average 6 to 7% larger than all-electron PySCF's, by up to 0.6 eV, and some metals' were off by as large a share or more. A small shift whose initial- and final-state parts nearly cancel can be off by a larger one. A member with unlike atoms of an element gives the sort that its note names. Unless the quantity names an element, that atom can be of another element from one member to the next, as the one that binds comes first. Outside metals each face has its own zero, its vacuum level, so a change of binding energy between faces includes that of their potentials, and spectra wouldn't show it as it stands. Members can differ in their site and coverage, and their own records have the known errors."], "members": [{"member": "hydroxylated monoclinic HfO₂(-111), with 2.3 terminal OH and 2.3 bridging OH per nm²", "note": "4f7/2 of surface Hf bonded to 6 O, and to O of the species; its sort is unchecked against measurements", "r²SCAN": 0.15, "HSE06": 0.17, "PBEsol": 0.15}, {"member": "hydroxylated monoclinic HfO₂(001), with 7.6 bridging OH per nm²", "note": "4f7/2 of surface Hf bonded to 6 O, and to O of the species; its sort is unchecked against measurements", "r²SCAN": 0.11, "HSE06": 0.11, "PBEsol": 0.1}, {"member": "amorphous HfO₂ with 6.7 OH per nm²", "note": "4f7/2 of surface Hf bonded to 6 O, and to O of the species; its sort is unchecked against measurements", "r²SCAN": 0.38, "HSE06": 0.4, "PBEsol": 0.34}], "agreement": {"margin": 0.1, "all methods": {"on_each_member's_sign": {"agree": 2, "disagree": 0, "too_close_to_tell": 1}, "on_each_pair's_order": {"agree": 2, "disagree": 0, "too_close_to_tell": 1}}, "HSE06 against r²SCAN": {"on_each_member's_sign": {"agree": 3, "disagree": 0}, "on_each_pair's_order": {"agree": 2, "disagree": 0, "too_close_to_tell": 1}, "mean_difference": 0.0133, "mean_absolute_difference_as_percent_of_the_mean_size": 6.3, "mean_absolute_difference_in_changes_between_members_as_percent_of_their_mean_size": 7.4}, "PBEsol against r²SCAN": {"on_each_member's_sign": {"agree": 2, "disagree": 0, "too_close_to_tell": 1}, "on_each_pair's_order": {"agree": 2, "disagree": 0, "too_close_to_tell": 1}, "mean_difference": -0.0167, "mean_absolute_difference_as_percent_of_the_mean_size": 7.8, "mean_absolute_difference_in_changes_between_members_as_percent_of_their_mean_size": 14.8}}}]}